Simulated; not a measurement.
{"formula": "CdSnAsP", "space_group": "I2_12_12_1", "property": "spin–orbit splittings at the band edges", "method": {"name": "r²SCAN with spin–orbit coupling", "program": "dft", "known_error": "In our tests on 11 semiconductors with no atom heavier than tellurium, r²SCAN's split-off energies were typically 5% under the measured ones (in Carrier and Wei, arXiv:cond-mat/0403409), while its gaps are usually too narrow, and its spin splittings have had only one test against measurement (Sakano et al., arXiv:1205.3005)."}, "notes": ["The bands, and so the gap, were made self-consistent with spin–orbit coupling, with no atom moved."], "caution": "Some of these results are doubtful; see the notes after them.", "values": {"r²SCAN_gap_without_the_coupling_eV": 0.42, "r²SCAN_gap_with_the_coupling_eV": 0.38, "valence_top_at": "Γ", "conduction_bottom_at": "Γ", "valence_split_off_energy_eV": 0.2, "valence_spin_splitting_meV": 2, "valence_spin_splitting_coefficient_α_eV_Å": 0.18, "conduction_spin_splitting_meV": 0, "conduction_spin_splitting_coefficient_α_eV_Å": "under 0.05"}, "structure": {"cell": {"a": 5.97, "b": 6.038, "c": 11.778}, "sites": [["Cd", "4c", 0, 0.25, 0.1158], ["Sn", "4c", 0, 0.25, 0.6238], ["As", "4a", 0.2478, 0, 0.25], ["P", "4b", 0.25, 0.5122, 0]], "relaxed_in": "r²SCAN+rVV10", "starting_structure": "a calculated one, made by putting other elements into a structure from the Materials Project or the Crystallography Open Database and relaxing it with the learned potential PET-OMat"}, "ground_state": {"method": "r²SCAN+rVV10", "program": "dft", "energy_above_hull_meV_per_atom": 4, "magnetic_order": "none"}, "notes_on_the_results": {"notes": ["r²SCAN's gap with the coupling, 0.38 eV, is well under HSE06's with spin–orbit coupling, 0.69, which can make the spin splittings many times too large.", "Without the coupling, the valence edge at Γ has three levels within 118 meV. With it, the second pair of levels there lies 65 meV lower than the first, and the third 250 meV lower. That fits one threefold level which the crystal field has split, with a split-off energy of 202 meV, though the levels' orbitals weren't examined.", "Without the coupling, the conduction edge isn't a threefold level that lies clear of the other bands, so it gets no split-off energy.", "Spins at the valence edge: the band's two branches lie 2.0 meV apart. The edge lies 0.005 Å⁻¹ from Γ, where time reversal makes them meet, and under 1 meV higher than the band there. Near Γ they part by 2αk, with a linear coefficient α of 0.18 eV Å along [0 1 0] and 0.06 across it. The spins keep mostly to one axis, along [0 1 0]. Their component along it makes up 92% of their squared length, with each direction of k weighted by its splitting squared. But the spin–orbit field that splits the branches keeps less to one axis than the spins do, since they follow it more fully along some axes than along others. The field's share, which is the largest α² over the sum of α² along α's three principal axes, is 86%, and counts as the overall share.", "Spins at the conduction edge: the band's two branches lie within 1 meV of each other. Near Γ they have no splitting that is linear in k, or one with a coefficient under 0.05 eV Å.", "The remaining notes are on the crystal's structure and ground state.", "In r²SCAN+rVV10, a gap as narrow as this crystal's is often half the real one, or less."]}, "run_times": {"this_property": ["r²SCAN single point, 2 runs (8 atoms): 5 s (48 k-points) and 16 s (200 k-points) on 4 vCPUs (AMD EPYC).", "r²SCAN single point with band energies (8 atoms, 135 k-points, bands at 115 k-points): 21 s on 16 vCPUs (AMD EPYC).", "r²SCAN single point with band energies (8 atoms, 135 k-points, bands at 4 k-points): 8 s on 4 vCPUs (AMD EPYC).", "r²SCAN+SOC single point with band energies (8 atoms, 75 k-points, with a search for the band edges): 67 s on 16 vCPUs (AMD EPYC).", "Together these used 25 vCPU-minutes."]}}